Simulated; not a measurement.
{"formula": "Ca3Ir3Ge8", "space_group": "C2/m", "property": "relaxed structure and formation energy", "method": {"name": "r²SCAN", "program": "dft", "known_error": "On alloys and other crystals with few anions or none in our tests, it missed measured formation enthalpies by 0.05 eV per atom and volumes by 1.5% on average. Its competing phases and elements may have used any of our builds. Put on one zero, their energies agreed within 0.13 meV per atom in nine of ten, but about one magnetic run in fifty ended in another state."}, "notes": ["A learned potential took the relaxation's first steps, and DFT finished it. No distortion of lower symmetry was looked for, except any that an order of spins or orbitals brings, so the crystal may be unstable against one.", "The values with spin–orbit coupling rest on a further run, with no atom moved. All the others leave it out.", "The hull is built from a list of measured and predicted phases of these elements, in the same method. Most of those were relaxed by a learned potential and then loosely by DFT, which in a few left the potential's cell as it was.", "In our tests the cohesive energies of 22 transition metals missed by 0.4 eV per atom on average, and a compound carries its elements' errors in proportion.", "The states at the Fermi level are averaged over about 0.1 eV.", "A label such as Ca1 counts that element's sites, in the structure's order.", "The formation energy is relative to fcc Ca, fcc Ir and diamond Ge.", "Our list of phases has no other structure of this formula, so none was compared."], "values": {"formation_energy_eV_per_atom": -0.46, "energy_above_hull_meV_per_atom": 115, "cohesive_energy_eV_per_atom": 4.65, "band_gap_eV": 0.0, "states_at_fermi_level_per_eV_per_atom": 0.28, "unenhanced_sommerfeld_coefficient_mJ_per_K2_per_mol_of_atoms": 0.66, "density_g_per_cm3": 8.26, "volume_Å3_per_atom": 18.35, "magnetic_order": "none", "formation_energy_with_spin_orbit_eV_per_atom": -0.453, "band_gap_with_spin_orbit_eV": 0.0, "states_at_fermi_level_with_spin_orbit_per_eV_per_atom": 0.3, "dimensions_of_bonding": 3, "is_polar": false, "nearest_neighbours_Å": {"Ir–Ge": 2.44, "Ca–Ge": 3.02}, "neighbours": {"Ca1": "8 Ge (2 at 3.15, 2 at 3.19 and 4 at 3.22 Å), 4 Ir at 3.24 Å and 2 Ca at 3.73 Å [4 more Ge at 3.67 Å]", "Ca2": "11 Ge at 3.02 to 3.35 Å, 5 Ir (1 at 3.19, 2 at 3.21 and 2 at 3.56 Å) and 1 Ca at 3.73 Å", "Ir1": "8 Ge (2 at 2.56, 4 at 2.70 and 2 at 2.82 Å) [distorted cube]", "Ir2": "5 Ge at 2.44 to 2.57 Å and 5 Ca (1 at 3.19, 2 at 3.21 and 2 at 3.24 Å)", "Ge1": "1 Ir at 2.56 Å, 5 Ge (2 at 2.69, 1 at 2.79 and 2 at 2.94 Å) and 4 Ca (2 at 3.05, 1 at 3.14 and 1 at 3.15 Å)", "Ge2": "4 Ir (2 at 2.53, 1 at 2.57 and 1 at 2.82 Å), 2 Ge at 3.04 Å and 4 Ca (3 at 3.06 and 1 at 3.19 Å)", "Ge3": "1 Ir at 2.44 Å, 4 Ge (2 at 2.69, 1 at 2.71 and 1 at 2.79 Å) and 5 Ca (2 at 3.02, 2 at 3.22 and 1 at 3.35 Å)", "Ge4": "3 Ir (1 at 2.46 and 2 at 2.70 Å), 6 Ge at 2.71 to 3.04 Å and 2 Ca at 3.09 and 3.19 Å [2 more Ca at 3.67 Å]"}, "shortest_distances_of_other_pairs_Å": {"Ir–Ir": 3.84}, "lowest_mixture_of_other_formulas": [{"formula": "CaIr2Ge2", "space_group": "I4/mmm", "share_of_atoms": 0.536, "formation_energy_eV_per_atom": -0.736, "structure_is_from": "the Materials Project"}, {"formula": "CaGe2", "space_group": "R-3m", "share_of_atoms": 0.321, "formation_energy_eV_per_atom": -0.56, "structure_is_from": "the Materials Project"}, {"formula": "Ge", "share_of_atoms": 0.143}], "energy_above_that_mixture_meV_per_atom": 115}, "structure": {"cell": {"a": 15.557, "b": 4.506, "c": 8.786, "beta": 123.47}, "sites": [["Ca", "2a", 0, 0, 0], ["Ca", "4i", 0.2875, 0, 0.292], ["Ir", "2c", 0, 0, 0.5], ["Ir", "4i", 0.3511, 0, 0.0039], ["Ge", "4i", 0.1394, 0, 0.4298], ["Ge", "4i", 0.1576, 0, 0.8749], ["Ge", "4i", 0.3459, 0, 0.7209], ["Ge", "4i", 0.4957, 0, 0.3259]], "relaxed_in": "r²SCAN", "before_relaxation": {"source": "a calculated one from the Alexandria database", "space_group": "C2/m", "cell": {"a": 15.657, "b": 4.545, "c": 8.91, "beta": 123.78}, "sites": [["Ca", "2a", 0, 0, 0], ["Ca", "4i", 0.2878, 0, 0.291], ["Ir", "2c", 0, 0, 0.5], ["Ir", "4i", 0.351, 0, 0.0026], ["Ge", "4i", 0.1395, 0, 0.4294], ["Ge", "4i", 0.1564, 0, 0.8731], ["Ge", "4i", 0.3457, 0, 0.7208], ["Ge", "4i", 0.4964, 0, 0.3269]]}}, "notes_on_the_results": {"notes": ["No lower state came from starting with parallel or opposed spins."]}, "run_times": {"relaxation_and_ground_state": ["The learned potential PET-MAD, first guess at the structure, which DFT may not use (14 atoms): 12 s on 4 vCPUs (Intel Xeon).", "r²SCAN single point, 4 runs (14 atoms): from 23 s (135 k-points, light settings) to 27 s (160 k-points, light settings) on 4 vCPUs (Intel Xeon), summing to 98 s.", "r²SCAN single point, 8 runs: from 6 s (14 atoms, 135 k-points, spin-polarised, light settings) to 53 s (28 atoms, 80 k-points, spin-polarised, light settings) on 16 vCPUs, summing to 3.0 min.", "r²SCAN relaxation (14 atoms, 144 k-points, 5 steps): 24 s on 16 vCPUs (Intel Xeon).", "r²SCAN single point with band energies (14 atoms, 189 k-points, bands at 254 k-points): 17 s on 16 vCPUs (AMD EPYC).", "r²SCAN single point with density of states (14 atoms, 108 k-points, 864-point k-mesh for the density of states): 14 s on 16 vCPUs (AMD EPYC).", "r²SCAN+SOC single point with density of states (14 atoms, 108 k-points, 864-point k-mesh for the density of states): 50 s on 16 vCPUs (AMD EPYC).", "Together these used 83 vCPU-minutes."]}}